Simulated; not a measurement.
{"material": "amorphous SiO₂/largely crystalline HfO₂ with an oxide layer of 50% C and 50% Gd", "family": "dipole layers between amorphous silica and largely crystalline hafnia", "design": {"dopant": "Gd", "codopant": "C", "share": 50}, "added_cations_1e14_per_cm2": {"C": 3.63, "Gd": 3.63}, "method": "Learned potentials made this structure. NEP89 quenched the two films, and PET-MAD relaxed them, and then, with every mass set to 25 u, melted the middle of the stack at 5000 K, held it at 3200 K for 4.5 ps, cooled it to 1400 K in 9 ps and then to 100 K, and relaxed it. r²SCAN in VASP at 420 eV (PAW, Γ point, dipole correction) then relaxed it for up to 12 steps, towards 0.12 eV/Å. Atoms tagged 0 stayed where the potentials put them, and those tagged 2 moved as one body. A threshold shift is the vacuum step of a blank, which is the same stack with a layer of HfO₂, less this stack's. The learned potential is poor for open 4f shells, so it melted Y in place of Gd, and only the DFT relaxation tells the two apart. There Gd is trivalent, with its 4f electrons held in the core, so their levels are left out of the gap. In trials with C alone, no chain of bonds joined the silica to the hafnia in 12 of 16 cells. The shift of such a cell is that of two separate faces with the oxide between them, and not of a bonded gate stack. About half of the carbon was free CO₂. Our DFT code has no PAW file of Eu, Gd or Yb with 4f in the core, so VASP calculated these cells. The undoped ones are our DFT code's.", "check_against_measurements": "This method missed its check: for six elements, differences between mean shifts were 0.32 V off, where 0.25 was allowed and predicting no change gives 0.44. That supports a large change's direction, and not its size. The other quantities are unchecked. No measured shift was compared for C. Measured with Gd alone, in other stacks: about −0.35 V from a cap of unknown dose, though +0.11 V without the gate's silicon overlayer (Caraveo-Frescas et al., Applied Physics Letters, 2012).", "limits": "There is no silicon channel, gate metal or fixed charge, and the layer was put at the interface by hand. The potentials have no explicit long-range electrostatics. PET-MAD's energies favour large dipoles more than r²SCAN's do, so it probably exaggerates differences between layers. The slab's free faces can set its gap. The melt's height is fixed by an assumed volume for each oxide, which the added thickness mostly repeats.", "note": "This is one small glass. Its step scatters from glass to glass by 0.6 to 1.2 V, depending on the layer, so only the mean of many is a prediction. A state's shares are of its weight inside VASP's PAW spheres, and another division would give other shares.", "zero_of_the_shifts": "The blank only adds HfO₂ to HfO₂, which should shift nothing, yet its vacuum step lies 0.26 ± 0.05 V from that of the stack with no layer, for an unknown cause. So the zero of these shifts is unsure by about that much, and those from the blank were mostly more negative than the measured ones.", "threshold_shift_of_all_cells_V": {"mean": -0.53, "standard_error": 0.09, "cells": 125, "mean_from_the_stack_with_no_layer": -0.276}, "r2SCAN": {"vacuum_step_hafnia_less_silica_eV": -0.01, "slab_gap_eV": 4.04, "highest_filled_state_shares": {"O": 0.94, "Si": 0.0, "Hf": 0.06, "Gd": 0.0, "C": 0.0}, "lowest_empty_state_shares": {"O": 0.34, "Si": 0.21, "Hf": 0.1, "Gd": 0.28, "C": 0.07}, "threshold_shift_V": -1.407, "largest_force_left_eV_per_angstrom": 1.037, "dopants": {"C": {"effective_coordination_number": 2.89, "oxygen_bond_angstrom": 1.284, "share_of_its_oxygens_on_Si": 0.08, "share_of_its_oxygens_on_Hf": 0.75}, "Gd": {"effective_coordination_number": 5.18, "oxygen_bond_angstrom": 2.283, "share_of_its_oxygens_on_Si": 0.52, "share_of_its_oxygens_on_Hf": 0.43}}, "Si_O_Si_bridges": 40, "oxygens_on_one_Si": 16, "O_O_bonds": 0}, "structure_from_the_learned_potentials": {"cell_angstrom": [10.5, 10.5, 30.0], "elements": "O O O O O O Si O O O O O Si Si O O Si O O Si O O Si Si O O O Si O Si Si O O O O O Si O O O Si O O Si Si Si O Si Si Si Si Si O O Si Si O O O O O Si O O Si O O O O O O O Hf O Hf Hf O Hf Hf Hf O Hf O O O O O O O Hf Hf O Hf Hf O O O O Hf O O O Hf O O O O Hf O O O O O Hf O O O Hf Hf Hf O Hf O O O Hf Hf O O O O O O O O O O Hf Hf O O O Hf O O O O Gd O O C O O C O O O Gd O Gd C O C Gd O O", "tags": "1101110100001111010000111111010101100110101000101111100111111001100000012111212122221221212121112122112121121112211121111222212211221222212111221111111111111111111111", "positions_angstrom": [[7.429, 3.085, 13.702], [2.658, 10.042, 13.366], [5.738, 10.232, 6.457], [3.749, 6.46, 13.727], [4.871, 2.166, 16.702], [5.044, 2.367, 9.792], [6.43, 6.566, 7.685], [1.742, 6.325, 11.946], [1.25, 0.537, 7.57], [0.655, 1.933, 5.449], [3.642, 8.702, 6.895], [6.142, 5.999, 9.207], [3.155, 5.694, 12.414], [5.065, 6.776, 10.253], [10.042, 1.256, 9.291], [7.176, 0.621, 14.239], [0.728, 7.141, 8.086], [2.336, 2.026, 9.457], [9.621, 7.134, 5.539], [8.644, 1.46, 8.424], [10.139, 5.967, 7.843], [3.02, 0.403, 5.777], [5.032, 3.737, 16.512], [6.899, 8.331, 12.331], [5.489, 6.624, 15.753], [7.712, 9.619, 11.827], [10.42, 8.281, 11.78], [7.879, 3.695, 15.169], [0.461, 9.756, 5.344], [4.052, 6.162, 15.291], [0.999, 1.764, 8.606], [4.254, 5.728, 11.216], [2.16, 6.698, 7.434], [0.932, 7.3, 9.641], [6.599, 4.025, 16.128], [4.944, 6.432, 6.971], [1.363, 0.512, 5.953], [7.691, 2.382, 9.338], [9.276, 5.174, 17.361], [7.773, 0.113, 8.198], [3.813, 1.311, 9.654], [8.379, 9.39, 6.027], [1.101, 0.471, 11.455], [7.14, 9.61, 7.085], [4.124, 10.233, 6.834], [3.674, 7.267, 7.606], [3.002, 1.785, 14.639], [10.28, 2.947, 6.434], [1.253, 7.661, 11.181], [6.248, 9.961, 14.897], [2.469, 10.222, 11.766], [6.509, 2.68, 10.448], [8.898, 2.724, 15.912], [0.056, 8.493, 7.49], [9.87, 8.713, 6.038], [3.142, 0.178, 14.744], [7.774, 7.007, 12.46], [2.49, 8.705, 11.187], [2.726, 4.211, 12.92], [4.807, 7.218, 18.489], [1.249, 1.923, 17.074], [9.252, 5.818, 6.487], [8.962, 2.128, 6.972], [6.725, 1.588, 11.675], [7.543, 1.579, 13.039], [9.746, 4.379, 5.843], [3.961, 7.389, 9.201], [6.796, 8.162, 7.748], [7.65, 5.815, 6.892], [4.055, 0.388, 8.328], [0.745, 3.134, 7.75], [3.73, 0.471, 11.031], [5.177, 6.519, 23.126], [9.544, 1.915, 18.633], [1.18, 6.222, 17.248], [5.23, 0.553, 17.765], [5.176, 2.635, 24.599], [4.55, 5.332, 19.563], [3.426, 3.931, 24.229], [10.312, 8.44, 20.391], [1.677, 2.636, 24.601], [6.928, 9.182, 24.227], [10.427, 0.152, 22.841], [6.927, 2.682, 22.645], [4.123, 9.206, 17.797], [5.179, 7.887, 24.597], [5.176, 10.328, 24.651], [8.689, 8.294, 16.731], [3.425, 2.68, 22.644], [2.144, 3.457, 14.606], [3.427, 9.182, 24.227], [8.693, 1.369, 21.03], [6.924, 3.931, 24.229], [10.216, 2.597, 20.47], [3.378, 1.002, 18.785], [3.151, 4.041, 20.059], [3.427, 0.154, 22.837], [8.432, 9.129, 20.004], [8.675, 6.518, 23.127], [10.43, 7.932, 22.64], [4.699, 4.672, 17.727], [7.391, 6.466, 18.835], [10.427, 9.179, 24.228], [1.525, 1.631, 20.932], [3.428, 5.404, 22.84], [10.414, 7.076, 18.908], [1.559, 6.374, 20.976], [1.676, 6.518, 23.125], [8.596, 3.905, 20.517], [8.78, 6.799, 21.0], [0.278, 9.996, 19.169], [8.677, 7.886, 24.598], [8.676, 10.328, 24.656], [6.956, 2.48, 20.521], [2.013, 8.307, 20.019], [5.808, 9.082, 19.204], [10.428, 2.679, 22.647], [9.13, 5.499, 19.387], [6.965, 7.691, 20.422], [3.381, 2.219, 20.497], [0.434, 2.47, 13.787], [5.178, 1.268, 23.126], [3.428, 7.931, 22.642], [1.676, 5.077, 24.652], [5.176, 5.078, 24.653], [1.708, 0.211, 17.798], [1.677, 1.268, 23.128], [8.678, 2.637, 24.602], [2.792, 6.594, 16.204], [5.198, 1.492, 21.025], [8.673, 5.077, 24.655], [6.925, 5.404, 22.839], [1.141, 4.477, 16.166], [6.93, 7.932, 22.641], [1.676, 7.886, 24.596], [6.929, 0.156, 22.839], [1.678, 10.327, 24.654], [10.272, 3.245, 17.287], [10.426, 3.932, 24.231], [10.233, 9.85, 16.678], [5.325, 6.634, 20.985], [4.02, 4.391, 15.336], [8.679, 1.269, 23.13], [10.424, 5.404, 22.841], [2.414, 10.131, 16.064], [0.295, 7.736, 16.232], [2.454, 6.389, 18.948], [8.578, 10.477, 18.285], [5.715, 7.918, 11.218], [6.407, 8.68, 13.914], [4.869, 8.452, 18.502], [6.757, 1.262, 18.805], [6.765, 4.107, 11.082], [2.033, 7.041, 20.006], [6.601, 10.05, 16.517], [9.858, 3.535, 12.156], [4.711, 10.393, 14.931], [8.123, 5.018, 12.41], [9.224, 1.451, 12.746], [7.455, 6.38, 16.5], [9.912, 8.623, 16.538], [5.917, 4.018, 20.022], [10.066, 2.556, 12.892], [9.672, 10.126, 11.195], [0.291, 4.139, 19.136], [8.331, 5.175, 14.712]]}, "structure_after_r2SCAN": {"cell_angstrom": [10.5, 10.5, 30.0], "elements": "O O O O O O Si O O O O O Si Si O O Si O O Si O O Si Si O O O Si O Si Si O O O O O Si O O O Si O O Si Si Si O Si Si Si Si Si O O Si Si O O O O O Si O O Si O O O O O O O Hf O Hf Hf O Hf Hf Hf O Hf O O O O O O O Hf Hf O Hf Hf O O O O Hf O O O Hf O O O O Hf O O O O O Hf O O O Hf Hf Hf O Hf O O O Hf Hf O O O O O O O O O O Hf Hf O O O Hf O O O O Gd O O C O O C O O O Gd O Gd C O C Gd O O", "tags": "1101110100001111010000111111010101100110101000101111100111111001100000012111212122221221212121112122112121121112211121111222212211221222212111221111111111111111111111", "positions_angstrom": [[7.674, 2.716, 13.405], [3.142, 9.486, 13.278], [5.738, 10.232, 6.457], [3.675, 6.125, 13.488], [4.909, 1.872, 16.429], [4.981, 2.317, 9.824], [6.43, 6.566, 7.685], [1.747, 5.828, 11.572], [1.25, 0.537, 7.57], [0.655, 1.933, 5.449], [3.642, 8.702, 6.895], [6.142, 5.999, 9.207], [3.142, 5.262, 12.218], [5.026, 6.678, 10.247], [10.045, 1.242, 9.282], [7.068, 0.41, 14.034], [0.728, 7.141, 8.086], [2.299, 1.935, 9.532], [9.621, 7.134, 5.539], [8.644, 1.46, 8.424], [10.139, 5.967, 7.843], [3.02, 0.403, 5.777], [5.14, 3.427, 16.216], [6.977, 8.125, 12.243], [5.588, 6.246, 15.376], [7.796, 9.473, 11.825], [10.609, 7.909, 12.124], [8.014, 3.332, 14.878], [0.461, 9.756, 5.344], [4.099, 5.833, 15.025], [0.999, 1.764, 8.606], [4.25, 5.479, 11.037], [2.16, 6.698, 7.434], [0.734, 7.451, 9.656], [6.692, 3.662, 15.767], [4.944, 6.432, 6.971], [1.363, 0.512, 5.953], [7.645, 2.454, 9.204], [9.496, 4.828, 17.044], [7.773, 0.113, 8.198], [3.791, 1.225, 9.692], [8.379, 9.39, 6.027], [1.228, 0.056, 11.607], [7.14, 9.61, 7.085], [4.124, 10.233, 6.834], [3.674, 7.267, 7.606], [3.304, 1.368, 14.184], [10.28, 2.947, 6.434], [1.314, 7.346, 11.214], [6.403, 9.666, 14.812], [2.651, 9.835, 11.76], [6.494, 2.598, 10.385], [9.001, 2.404, 15.721], [0.056, 8.493, 7.49], [9.87, 8.713, 6.038], [3.329, -0.193, 14.636], [7.882, 6.813, 12.189], [2.599, 8.317, 11.18], [2.746, 3.802, 12.778], [5.028, 6.809, 18.303], [1.51, 1.819, 16.306], [9.252, 5.818, 6.487], [8.962, 2.128, 6.972], [6.806, 1.358, 11.418], [7.646, 1.17, 12.762], [9.746, 4.379, 5.843], [3.961, 7.389, 9.201], [6.796, 8.162, 7.748], [7.65, 5.815, 6.892], [4.055, 0.388, 8.328], [0.745, 3.134, 7.75], [3.766, 0.222, 10.952], [5.28, 5.913, 22.761], [10.289, 1.233, 18.149], [1.264, 5.965, 16.927], [5.272, 0.2, 17.391], [5.28, 2.029, 24.234], [4.53, 4.862, 19.278], [3.53, 3.325, 23.864], [10.463, 7.941, 20.094], [1.78, 2.03, 24.237], [7.031, 8.576, 23.862], [10.53, -0.454, 22.476], [7.03, 2.075, 22.28], [4.385, 8.803, 17.556], [5.283, 7.281, 24.232], [5.28, 9.721, 24.286], [8.843, 7.929, 16.678], [3.528, 2.074, 22.279], [2.23, 2.944, 14.491], [3.53, 8.575, 23.862], [8.801, 0.817, 20.552], [7.028, 3.325, 23.864], [10.344, 2.039, 20.116], [3.353, 0.635, 18.36], [3.155, 3.488, 19.643], [3.53, -0.453, 22.472], [8.559, 8.552, 19.826], [8.778, 5.911, 22.762], [10.534, 7.326, 22.276], [4.942, 4.384, 17.448], [7.53, 5.919, 18.517], [10.53, 8.573, 23.863], [1.638, 1.087, 20.582], [3.531, 4.798, 22.475], [10.56, 6.597, 18.631], [1.66, 5.736, 20.651], [1.78, 5.911, 22.76], [8.63, 3.288, 19.969], [8.873, 6.184, 20.682], [0.424, 9.399, 18.867], [8.781, 7.28, 24.233], [8.78, 9.722, 24.291], [6.983, 1.991, 20.18], [2.162, 7.766, 19.884], [6.104, 8.647, 18.95], [10.531, 2.073, 22.282], [9.282, 5.007, 19.062], [7.072, 7.112, 20.095], [3.493, 1.703, 20.154], [0.478, 2.145, 13.609], [5.281, 0.662, 22.761], [3.531, 7.324, 22.277], [1.78, 4.471, 24.287], [5.28, 4.471, 24.289], [1.511, 0.124, 17.461], [1.78, 0.661, 22.764], [8.782, 2.03, 24.237], [2.922, 6.34, 15.99], [5.282, 0.871, 20.664], [8.776, 4.471, 24.29], [7.029, 4.797, 22.474], [1.244, 4.251, 15.848], [7.034, 7.326, 22.276], [1.78, 7.28, 24.231], [7.033, -0.451, 22.474], [1.781, 9.721, 24.289], [10.481, 2.959, 16.923], [10.529, 3.325, 23.866], [10.213, 9.638, 16.362], [5.437, 6.047, 20.678], [4.056, 4.064, 15.113], [8.782, 0.663, 22.765], [10.528, 4.798, 22.476], [2.426, 9.902, 15.9], [0.43, 7.532, 15.96], [2.586, 5.936, 18.637], [8.63, 10.017, 18.17], [5.685, 7.783, 11.248], [6.518, 8.396, 13.83], [5.119, 8.052, 18.266], [6.838, 0.951, 18.41], [6.714, 3.997, 11.091], [2.158, 6.505, 19.756], [6.912, 9.739, 16.362], [9.98, 3.079, 11.819], [4.852, 10.005, 15.187], [8.38, 4.787, 12.176], [9.337, 1.024, 12.528], [7.546, 6.041, 16.234], [10.012, 8.361, 16.31], [5.792, 3.445, 19.806], [10.167, 2.163, 12.649], [9.868, 9.622, 11.058], [0.372, 3.624, 18.86], [8.459, 4.836, 14.449]]}, "run_times": ["melt and quench of 2 cells with the learned potential PET-MAD, 64 runs (166 atoms): 3,452 to 7,091 s each on 4 vCPUs (AMD EPYC).", "r²SCAN relaxation in VASP, 126 runs (166 atoms): 1,033 to 8,499 s each on 16 vCPUs (AMD EPYC, Intel Xeon).", "HSE06 single point in VASP, 4 runs (166 atoms): 1,476 to 3,916 s each on 16 vCPUs (AMD EPYC)."]}